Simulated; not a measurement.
{"formula": "CeO2", "space_group": "Fm-3m", "property": "point defect", "of": {"defect": "interstitial O"}, "method": {"name": "DD-RSH-CAM supercell at one k-point, with the atoms relaxed from where r²SCAN left them after a search in PBEsol, and corrected for its size, with r²SCAN's changes of energy in a larger supercell of 117 atoms", "program": "VASP 6.6.1, with our DFT code for the band gap and the permittivities, and pydefect 0.10.1 for the correction", "known_error": "This sort of defect wasn't checked systematically, but donors' levels deeper than 0.1 eV were 0.4 eV from measured ones on average, and anion vacancies' 0.2 eV; those tests had no larger supercell and no relaxation in the hybrid."}, "notes": ["The remaining notes are on the crystal's structure and ground state.", "The gap in r²SCAN is typically 20 to 30% too narrow, by our tests."], "caution": "Some of these results are doubtful; see the notes after them.", "values": {"stable_charges": null, "transition_levels": null}, "structure": {"cell": {"a": 5.438}, "sites": [["Ce", "4a", 0, 0, 0], ["O", "8c", 0.25, 0.25, 0.25]], "relaxed_in": "r²SCAN", "starting_structure": "a measured one from the Crystallography Open Database"}, "ground_state": {"method": "r²SCAN", "program": "our DFT code", "energy_above_hull_meV_per_atom": 0, "magnetic_order": "none"}, "notes_on_the_results": {"notes": ["Charges from +4 to −2 were calculated, in a supercell of 60 atoms whose images lie 10.2 Å apart. There, at one mean-value k-point, away from Γ, VASP relaxed 21 defect structures with PBEsol, and then, with r²SCAN, the best at each charge that the defect held. A relaxation stops, often at its first step in the second functional, once it is predicted to gain under 4 meV more in the first or 8 meV in the second, and that gain is counted. One that runs out of steps may have up to 50 meV left. The size correction (after Kumagai and Oba) uses a static permittivity of 29.", "VASP then relaxed the perfect cell and eight of the defect's structures in DD-RSH-CAM, on the same lattice. The perfect cell's atoms hardly moved. The valence-band top is the perfect cell's highest level, moved by r²SCAN's step from its k-point to the true top, and the gap of 4.9 eV is DD-RSH-CAM's by our DFT code. DD-RSH-CAM's share of exact exchange falls from 100% at short range to 14% at long range, which is the inverse of the crystal's electronic permittivity, and is half way between at 0.3 Å. Where a band edge is made of f levels, DD-RSH-CAM's gap can be far too wide. In our tests of CeO₂ and ThO₂, whose f shells are empty, it is 5.0 and 7.3 eV, where HSE06 gives 3.6 and 6.1.", "With r²SCAN, VASP also relaxed the states that are stable or nearly so in a larger supercell, of 117 atoms whose images lie 12.8 Å apart, and corrected them likewise. That changed their energies by −0.06 eV at +3, +0.04 eV at +2, 0.00 eV at +1, −0.01 eV at 0, +0.02 eV at −1 and +0.06 eV at −2. DD-RSH-CAM wasn't run in that cell, and its energies at those charges are given the same changes.", "Its levels in DD-RSH-CAM aren't settled, since not every run finished soundly.", "Counting from the valence-band top, the study from r²SCAN's energies, in HSE06's gap of 3.5 eV, has (+2/0) at 1.04 eV; (0/−2) at 2.17 eV. That puts (+2/0) 2.47 eV and (0/−2) 1.34 eV below HSE06's conduction-band bottom.", "These further numbers aren't settled. By DD-RSH-CAM's own states, at +3, +2, +1, 0, −1 and −2, (+3/+2) lies 0.92 eV above the valence-band top, (+2/0) lies 1.72 eV above the valence-band top, the metastable (−1/−2) lies 2.12 eV below the conduction-band bottom and (0/−2) lies 1.92 eV below the conduction-band bottom."]}, "run_times": {"this_property": ["Our DFT code, r²SCAN DFPT permittivity and Born charges with their ground state (3 atoms, 7×7×7 k-mesh, 8×8×8 k-mesh for the field's response in a reduced basis, 12×12×12 k-mesh for the sum of the electric susceptibility): 22 s on 4 vCPUs (AMD EPYC).", "Our DFT code, RPA@r²SCAN dielectric matrix at one q-point with its ground state (3 atoms, 2×2×2 k-mesh, 361 empty bands, 150 eV screening cutoff): 4 s on 4 vCPUs (Intel Xeon).", "Our DFT code, DD-RSH-CAM single point (3 atoms, 6×6×6 k-mesh): 6 s on 16 vCPUs (AMD EPYC).", "Our DFT code, DD-RSH-CAM's screened stand-in single point with band energies (3 atoms, 6×6×6 k-mesh, bands at 4 k-points): 14 s on 16 vCPUs (AMD EPYC).", "Our DFT code, r²SCAN single point (3 atoms, 6×6×6 k-mesh): 2 s on 4 vCPUs (AMD EPYC).", "Our DFT code, HSE06 single point with band energies (3 atoms, 6×6×6 k-mesh, bands at 4 k-points): 15 s on 16 vCPUs (AMD EPYC).", "Our DFT code, r²SCAN single point with band energies (3 atoms, 432 k-points, bands at 4 k-points): 3 s on 4 vCPUs (AMD EPYC).", "Our DFT code, r²SCAN DFPT Γ-point phonons, permittivity and Born charges with their ground state (3 atoms, 7×7×7 k-mesh, 8×8×8 k-mesh for the field's response in a reduced basis, 12×12×12 k-mesh for the sum of the electric susceptibility): 41 s on 4 vCPUs (AMD EPYC).", "pydefect, finite-size charge corrections, 39 runs: 2 to 3 s each on 4 vCPUs, summing to 84 s.", "Its runs, timed or not, include those on the perfect crystal, and the semilocal search for the defect's structures."]}}